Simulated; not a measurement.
{"formula": "KAsH", "space_group": "C2/m", "property": "spin–orbit splittings at the band edges", "method": {"name": "r²SCAN with spin–orbit coupling", "program": "dft", "known_error": "In our tests on 11 semiconductors with no atom heavier than tellurium, r²SCAN's split-off energies were typically 5% under the measured ones (in Carrier and Wei, arXiv:cond-mat/0403409), while its gaps are usually too narrow, and its spin splittings have had only one test against measurement (Sakano et al., arXiv:1205.3005)."}, "notes": ["The bands, and so the gap, were made self-consistent with spin–orbit coupling, with no atom moved.", "The crystal has an inversion, which with time reversal keeps every level twofold, so no band's spins are split.", "Coordinates of k are in the reciprocal axes of the conventional cell."], "caution": "The crystal's structure or ground state is in some doubt; see the notes after the results.", "values": {"r²SCAN_gap_without_the_coupling_eV": 0.48, "r²SCAN_gap_with_the_coupling_eV": 0.48, "valence_top_at": "zone-boundary point k = (1, 0, 0)", "conduction_bottom_at": "near k = (0.67, 0, 0.14)", "valence_spin_splitting_meV": 0, "valence_spin_splitting_coefficient_α_eV_Å": 0, "conduction_spin_splitting_meV": 0, "conduction_spin_splitting_coefficient_α_eV_Å": 0}, "structure": {"cell": {"a": 11.686, "b": 5.191, "c": 4.627, "beta": 93.26}, "sites": [["K", "4i", 0.1259, 0, 0.2241], ["As", "4i", 0.4183, 0, 0.3141], ["H", "4i", 0.3318, 0, 0.5537]], "relaxed_in": "r²SCAN", "starting_structure": "a calculated one from the Alexandria database"}, "ground_state": {"method": "r²SCAN", "program": "dft", "energy_above_hull_meV_per_atom": 21, "magnetic_order": "none"}, "notes_on_the_results": {"notes": ["Without the coupling, neither edge is a threefold level that lies clear of the other bands, so no split-off energy is given.", "The remaining notes are on the crystal's structure and ground state.", "The crystal's relaxation began in space group P-1 with 6 atoms in the primitive cell, and ended within 0.03 Å of the higher symmetry of space group C2/m.", "In r²SCAN, a gap as narrow as this crystal's is often half the real one, or less."]}, "run_times": {"this_property": ["r²SCAN+SOC single point with band energies (6 atoms, 120 k-points, with a search for the band edges over many further k-points): 14 s on 16 vCPUs (Intel Xeon)."]}}